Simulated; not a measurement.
{"material": "amorphous Ti₀.₉Sc₀.₁O₁.₉₅ on GaN", "family": "amorphous insulators on GaN and silicon carbide", "design": {"channel": "GaN", "host": "Ti", "guest": "Sc", "share": 0.1, "nitrogen": 0}, "what": "one periodic stack of amorphous Ti₀.₉Sc₀.₁O₁.₉₅ and GaN(0001), with two interfaces", "formula": "Ga120Sc4Ti34H18N120O83", "method": "Quenched from the melt with the learned potential PET-MAD, and partly relaxed in r²SCAN with the channel's inner planes held. The barriers use this stack's line-up, HSE06 edges for the channel, and dielectric-dependent PBE0 edges for the vibrating glass. The channel is two mirrored halves, whose backs are capped with hydrogen and face each other across a gap.", "check_against_measurements": {"summary": "Barriers for holes were compared with 18 photoemission values from three groups, mostly of simple oxides on GaN. A change of insulator within one group's values was 0.63 eV off, against 1.03 eV for predicting no change, but among the metal oxides alone it was hardly better than predicting no change. Barriers for electrons failed the same check (1.6 eV off, no better than no change), and oxynitrides, the interface's own dipole and the other properties are unchecked.", "properties": {"barrier for holes": {"bar": "missed, with an error in a change of 0.63 eV, where 0.5 was allowed and predicting no change gives 1.03", "least_change_taken_as_resolved": "0.65 eV"}}, "failed": {"barrier for electrons": "an error in a change of 1.63 eV, against a bar of 0.50 and 1.60 for predicting no change"}}, "known_limit": "Against 12 measured cases on GaN and SiC, ten of this method's conduction edges were within about 0.8 eV, as often high as low. MgO's was about 3 eV too low, and that of an oxide of Al and Ti 1.5 eV too high. So a change in the barrier for electrons between insulators was no better than predicting none.", "caveats": ["By our own rule, a cell is partly crystallised if its cations' strongest Bragg peak is over half a perfect crystal's. Glassy ones have 0.15 to 0.4 of it, and some lie between.", "The hybrid's gaps of these glasses can miss those of real films by about 2 eV either way. Silica's is 9.9 eV against a measured 8.9 (Afanas'ev and Stesmans, 2000), and MgO's barriers on GaN are 2.3 eV for holes and 0.1 for electrons, against a measured 1.2 and 2.8 (Supardan and colleagues, 2019)."], "against_photoemission": "This very pair wasn't compared. In the check's TiO₂ on GaN, the insulator's conduction edge over the channel's valence edge is 0.53 eV above one group's measured value, and the barrier for holes is 0.34 eV above one group's measured value. This design may miss by another amount.", "quench_ps": 13.8, "partly_crystallised": false, "strongest_bragg_peak_of_the_cations": 0.258, "barriers_ev": {"electrons": 0.649, "holes": 0.962}, "r2scan_gap_at_one_k_point_ev": 2.301, "largest_force_left_ev_angstrom": 0.065, "structure_from_learned_potential": {"lattice_angstrom": [[9.567, 5.524, 0.0], [-9.567, 5.524, 0.0], [0.0, 0.0, 46.088]], "sites_fractional": [["Ga", 0.9982, 0.5011, 0.6094], ["Ga", 0.1631, 0.8301, 0.6082], ["Ga", 0.0002, 0.9992, 0.6066], ["Ga", 0.1634, 0.3366, 0.6103], ["Ga", 0.3322, 0.6711, 0.6085], ["Ga", 0.329, 0.1641, 0.6095], ["Ga", 0.499, 0.4997, 0.6084], ["Ga", 0.6666, 0.8291, 0.6099], ["Ga", 0.4978, 0.0008, 0.609], ["Ga", 0.6668, 0.335, 0.6078], ["Ga", 0.831, 0.665, 0.6089], ["Ga", 0.8307, 0.1612, 0.6085], ["N", 0.1634, 0.6649, 0.5942], ["N", 0.3303, 0.9982, 0.5949], ["N", 0.1657, 0.1716, 0.5951], ["N", 0.3316, 0.5021, 0.596], ["N", 0.5035, 0.8358, 0.5956], ["N", 0.4962, 0.3303, 0.5956], ["N", 0.6658, 0.6651, 0.5942], ["N", 0.8312, 0.9964, 0.5946], ["N", 0.6665, 0.1666, 0.5945], ["N", 0.8332, 0.501, 0.5944], ["N", 0.997, 0.8302, 0.5943], ["N", 0.9951, 0.3318, 0.5955], ["Ga", 0.166, 0.6663, 0.5523], ["Ga", 0.3331, 0.9999, 0.5526], ["Ga", 0.167, 0.1681, 0.5527], ["Ga", 0.3329, 0.5002, 0.553], ["Ga", 0.5011, 0.834, 0.5529], ["Ga", 0.4994, 0.3327, 0.5528], ["Ga", 0.6671, 0.6669, 0.5524], ["Ga", 0.8325, 0.9993, 0.5524], ["Ga", 0.6668, 0.1666, 0.5525], ["Ga", 0.8338, 0.5005, 0.5524], ["Ga", 0.9994, 0.8322, 0.5522], ["Ga", 0.9993, 0.3332, 0.5529], ["N", 0.0, 0.5, 0.5385], ["N", 0.1667, 0.8333, 0.5385], ["N", 0.0, 0.0, 0.5385], ["N", 0.1667, 0.3333, 0.5385], ["N", 0.3333, 0.6667, 0.5385], ["N", 0.3333, 0.1667, 0.5385], ["N", 0.5, 0.5, 0.5385], ["N", 0.6667, 0.8333, 0.5385], ["N", 0.5, 0.0, 0.5385], ["N", 0.6667, 0.3333, 0.5385], ["N", 0.8333, 0.6667, 0.5385], ["N", 0.8333, 0.1667, 0.5385], ["Ga", 0.0, 0.5, 0.4961], ["Ga", 0.1667, 0.8333, 0.4961], ["Ga", 0.0, 0.0, 0.4961], ["Ga", 0.1667, 0.3333, 0.4961], ["Ga", 0.3333, 0.6667, 0.4961], ["Ga", 0.3333, 0.1667, 0.4961], ["Ga", 0.5, 0.5, 0.4961], ["Ga", 0.6667, 0.8333, 0.4961], ["Ga", 0.5, 0.0, 0.4961], ["Ga", 0.6667, 0.3333, 0.4961], ["Ga", 0.8333, 0.6667, 0.4961], ["Ga", 0.8333, 0.1667, 0.4961], ["N", 0.1667, 0.6667, 0.4822], ["N", 0.3333, 1.0, 0.4822], ["N", 0.1667, 0.1667, 0.4822], ["N", 0.3333, 0.5, 0.4822], ["N", 0.5, 0.8333, 0.4822], ["N", 0.5, 0.3333, 0.4822], ["N", 0.6667, 0.6667, 0.4822], ["N", 0.8333, 1.0, 0.4822], ["N", 0.6667, 0.1667, 0.4822], ["N", 0.8333, 0.5, 0.4822], ["N", 0.0, 0.8333, 0.4822], ["N", 1.0, 0.3333, 0.4822], ["Ga", 0.1667, 0.6667, 0.4397], ["Ga", 0.3333, 1.0, 0.4397], ["Ga", 0.1667, 0.1667, 0.4397], ["Ga", 0.3333, 0.5, 0.4397], ["Ga", 0.5, 0.8333, 0.4397], ["Ga", 0.5, 0.3333, 0.4397], ["Ga", 0.6667, 0.6667, 0.4397], ["Ga", 0.8333, 1.0, 0.4397], ["Ga", 0.6667, 0.1667, 0.4397], ["Ga", 0.8333, 0.5, 0.4397], ["Ga", 0.0, 0.8333, 0.4397], ["Ga", 1.0, 0.3333, 0.4397], ["N", 0.0, 0.5, 0.4258], ["N", 0.1667, 0.8333, 0.4258], ["N", 0.0, 0.0, 0.4258], ["N", 0.1667, 0.3333, 0.4258], ["N", 0.3333, 0.6667, 0.4258], ["N", 0.3333, 0.1667, 0.4258], ["N", 0.5, 0.5, 0.4258], ["N", 0.6667, 0.8333, 0.4258], ["N", 0.5, 0.0, 0.4258], ["N", 0.6667, 0.3333, 0.4258], ["N", 0.8333, 0.6667, 0.4258], ["N", 0.8333, 0.1667, 0.4258], ["Ga", 0.0, 0.5, 0.3834], ["Ga", 0.1667, 0.8333, 0.3834], ["Ga", 0.0, 0.0, 0.3834], ["Ga", 0.1667, 0.3333, 0.3834], ["Ga", 0.3333, 0.6667, 0.3834], ["Ga", 0.3333, 0.1667, 0.3834], ["Ga", 0.5, 0.5, 0.3834], ["Ga", 0.6667, 0.8333, 0.3834], ["Ga", 0.5, 0.0, 0.3834], ["Ga", 0.6667, 0.3333, 0.3834], ["Ga", 0.8333, 0.6667, 0.3834], ["Ga", 0.8333, 0.1667, 0.3834], ["N", 0.1667, 0.6667, 0.3695], ["N", 0.3333, 1.0, 0.3695], ["N", 0.1667, 0.1667, 0.3695], ["N", 0.3333, 0.5, 0.3695], ["N", 0.5, 0.8333, 0.3695], ["N", 0.5, 0.3333, 0.3695], ["N", 0.6667, 0.6667, 0.3695], ["N", 0.8333, 1.0, 0.3695], ["N", 0.6667, 0.1667, 0.3695], ["N", 0.8333, 0.5, 0.3695], ["N", 0.0, 0.8333, 0.3695], ["N", 1.0, 0.3333, 0.3695], ["H", 0.3333, 1.0, 0.3473], ["H", 0.1667, 0.1667, 0.3473], ["H", 0.3333, 0.5, 0.3473], ["H", 0.5, 0.8333, 0.3473], ["H", 0.6667, 0.6667, 0.3473], ["H", 0.6667, 0.1667, 0.3473], ["H", 0.8333, 0.5, 0.3473], ["H", 0.0, 0.8333, 0.3473], ["H", 1.0, 0.3333, 0.3473], ["Ga", 0.9986, 0.4981, 0.0005], ["Ga", 0.1643, 0.8301, 0.9997], ["Ga", 0.9998, 0.0002, 0.0012], ["Ga", 0.1677, 0.3335, 0.0002], ["Ga", 0.3307, 0.6663, 0.0005], ["Ga", 0.3326, 0.1694, 0.9991], ["Ga", 0.5003, 0.5057, 0.0006], ["Ga", 0.6632, 0.833, 0.0042], ["Ga", 0.5031, 0.001, 0.9992], ["Ga", 0.6621, 0.3376, 0.9985], ["Ga", 0.8329, 0.6698, 0.0008], ["Ga", 0.8335, 0.1681, 0.0003], ["N", 0.1641, 0.6645, 0.0148], ["N", 0.3338, 0.001, 0.0118], ["N", 0.1676, 0.1677, 0.0145], ["N", 0.3318, 0.5007, 0.0142], ["N", 0.4943, 0.8326, 0.015], ["N", 0.4965, 0.3363, 0.0139], ["N", 0.6661, 0.667, 0.0158], ["N", 0.8335, 0.0018, 0.0147], ["N", 0.6672, 0.1727, 0.0132], ["N", 0.8319, 0.5007, 0.0128], ["N", 0.0009, 0.834, 0.0142], ["N", 0.0002, 0.3323, 0.0139], ["Ga", 0.1665, 0.6663, 0.0565], ["Ga", 0.3335, 0.0002, 0.0554], ["Ga", 0.1675, 0.1673, 0.0564], ["Ga", 0.3332, 0.5001, 0.0564], ["Ga", 0.4983, 0.8331, 0.0569], ["Ga", 0.4995, 0.3337, 0.0561], ["Ga", 0.6665, 0.6659, 0.0572], ["Ga", 0.8342, 0.001, 0.0568], ["Ga", 0.6668, 0.1679, 0.0558], ["Ga", 0.833, 0.4997, 0.0558], ["Ga", 0.0004, 0.8333, 0.0564], ["Ga", 0.0004, 0.3332, 0.0563], ["N", 0.0, 0.5, 0.0702], ["N", 0.1667, 0.8333, 0.0702], ["N", 0.0, 0.0, 0.0702], ["N", 0.1667, 0.3333, 0.0702], ["N", 0.3333, 0.6667, 0.0702], ["N", 0.3333, 0.1667, 0.0702], ["N", 0.5, 0.5, 0.0702], ["N", 0.6667, 0.8333, 0.0702], ["N", 0.5, 0.0, 0.0702], ["N", 0.6667, 0.3333, 0.0702], ["N", 0.8333, 0.6667, 0.0702], ["N", 0.8333, 0.1667, 0.0702], ["Ga", 0.0, 0.5, 0.1127], ["Ga", 0.1667, 0.8333, 0.1127], ["Ga", 0.0, 0.0, 0.1127], ["Ga", 0.1667, 0.3333, 0.1127], ["Ga", 0.3333, 0.6667, 0.1127], ["Ga", 0.3333, 0.1667, 0.1127], ["Ga", 0.5, 0.5, 0.1127], ["Ga", 0.6667, 0.8333, 0.1127], ["Ga", 0.5, 0.0, 0.1127], ["Ga", 0.6667, 0.3333, 0.1127], ["Ga", 0.8333, 0.6667, 0.1127], ["Ga", 0.8333, 0.1667, 0.1127], ["N", 0.1667, 0.6667, 0.1266], ["N", 0.3333, 1.0, 0.1266], ["N", 0.1667, 0.1667, 0.1266], ["N", 0.3333, 0.5, 0.1266], ["N", 0.5, 0.8333, 0.1266], ["N", 0.5, 0.3333, 0.1266], ["N", 0.6667, 0.6667, 0.1266], ["N", 0.8333, 1.0, 0.1266], ["N", 0.6667, 0.1667, 0.1266], ["N", 0.8333, 0.5, 0.1266], ["N", 0.0, 0.8333, 0.1266], ["N", 1.0, 0.3333, 0.1266], ["Ga", 0.1667, 0.6667, 0.1691], ["Ga", 0.3333, 1.0, 0.1691], ["Ga", 0.1667, 0.1667, 0.1691], ["Ga", 0.3333, 0.5, 0.1691], ["Ga", 0.5, 0.8333, 0.1691], ["Ga", 0.5, 0.3333, 0.1691], ["Ga", 0.6667, 0.6667, 0.1691], ["Ga", 0.8333, 1.0, 0.1691], ["Ga", 0.6667, 0.1667, 0.1691], ["Ga", 0.8333, 0.5, 0.1691], ["Ga", 0.0, 0.8333, 0.1691], ["Ga", 1.0, 0.3333, 0.1691], ["N", 0.0, 0.5, 0.1829], ["N", 0.1667, 0.8333, 0.1829], ["N", 0.0, 0.0, 0.1829], ["N", 0.1667, 0.3333, 0.1829], ["N", 0.3333, 0.6667, 0.1829], ["N", 0.3333, 0.1667, 0.1829], ["N", 0.5, 0.5, 0.1829], ["N", 0.6667, 0.8333, 0.1829], ["N", 0.5, 0.0, 0.1829], ["N", 0.6667, 0.3333, 0.1829], ["N", 0.8333, 0.6667, 0.1829], ["N", 0.8333, 0.1667, 0.1829], ["Ga", 0.0, 0.5, 0.2254], ["Ga", 0.1667, 0.8333, 0.2254], ["Ga", 0.0, 0.0, 0.2254], ["Ga", 0.1667, 0.3333, 0.2254], ["Ga", 0.3333, 0.6667, 0.2254], ["Ga", 0.3333, 0.1667, 0.2254], ["Ga", 0.5, 0.5, 0.2254], ["Ga", 0.6667, 0.8333, 0.2254], ["Ga", 0.5, 0.0, 0.2254], ["Ga", 0.6667, 0.3333, 0.2254], ["Ga", 0.8333, 0.6667, 0.2254], ["Ga", 0.8333, 0.1667, 0.2254], ["N", 0.1667, 0.6667, 0.2393], ["N", 0.3333, 1.0, 0.2393], ["N", 0.1667, 0.1667, 0.2393], ["N", 0.3333, 0.5, 0.2393], ["N", 0.5, 0.8333, 0.2393], ["N", 0.5, 0.3333, 0.2393], ["N", 0.6667, 0.6667, 0.2393], ["N", 0.8333, 1.0, 0.2393], ["N", 0.6667, 0.1667, 0.2393], ["N", 0.8333, 0.5, 0.2393], ["N", 0.0, 0.8333, 0.2393], ["N", 1.0, 0.3333, 0.2393], ["H", 0.3333, 1.0, 0.2614], ["H", 0.1667, 0.1667, 0.2614], ["H", 0.3333, 0.5, 0.2614], ["H", 0.5, 0.8333, 0.2614], ["H", 0.6667, 0.6667, 0.2614], ["H", 0.6667, 0.1667, 0.2614], ["H", 0.8333, 0.5, 0.2614], ["H", 0.0, 0.8333, 0.2614], ["H", 1.0, 0.3333, 0.2614], ["O", 0.7569, 0.1395, 0.7554], ["O", 0.409, 0.8446, 0.6989], ["O", 0.914, 0.3917, 0.7431], ["Ti", 0.4015, 0.6866, 0.7175], ["O", 0.7598, 0.8757, 0.9183], ["O", 0.3563, 0.8648, 0.7957], ["Ti", 0.5537, 0.3819, 0.7255], ["Ti", 0.4882, 0.2997, 0.9337], ["O", 0.0448, 0.0056, 0.701], ["Ti", 0.6418, 0.6389, 0.6724], ["O", 0.3256, 0.7265, 0.6458], ["O", 0.8094, 0.6883, 0.9619], ["Ti", 0.9923, 0.3157, 0.9318], ["Ti", 0.8411, 0.5183, 0.6736], ["O", 0.6563, 0.8364, 0.9646], ["O", 0.5057, 0.4107, 0.8589], ["O", 0.0834, 0.4391, 0.8515], ["Ti", 0.6815, 0.701, 0.9424], ["Ti", 0.6268, 0.0837, 0.8251], ["Ti", 0.2881, 0.9032, 0.8296], ["O", 0.5205, 0.5195, 0.6476], ["O", 0.8926, 0.302, 0.802], ["O", 0.0046, 0.5232, 0.6499], ["Sc", 0.3426, 0.6878, 0.7809], ["O", 0.5776, 0.5384, 0.749], ["Ti", 0.2294, 0.8884, 0.7679], ["O", 0.5513, 0.0044, 0.9611], ["O", 0.8425, 0.1613, 0.9596], ["O", 0.5286, 0.8191, 0.7468], ["O", 0.5517, 0.235, 0.9054], ["O", 0.104, 0.8125, 0.8018], ["Ti", 0.5091, 0.5397, 0.8811], ["O", 0.2518, 0.9375, 0.6946], ["Ti", 0.4308, 0.0542, 0.7095], ["O", 0.0264, 0.286, 0.7054], ["O", 0.8705, 0.5347, 0.7804], ["O", 0.1777, 0.3299, 0.9596], ["O", 0.2877, 0.139, 0.6487], ["O", 0.2271, 0.7378, 0.7499], ["O", 0.8451, 0.9166, 0.7543], ["O", 0.9317, 0.6309, 0.8444], ["O", 0.0305, 0.0176, 0.9621], ["O", 0.3327, 0.1873, 0.9581], ["O", 0.0061, 0.4815, 0.96], ["O", 0.3335, 0.5501, 0.7493], ["Ti", 0.6895, 0.9987, 0.9422], ["Ti", 0.7901, 0.3251, 0.775], ["Ti", 0.1453, 0.151, 0.939], ["O", 0.7292, 0.1971, 0.8538], ["O", 0.4629, 0.0137, 0.8442], ["O", 0.1627, 0.4753, 0.9172], ["Ti", 0.6513, 0.7657, 0.8182], ["O", 0.9617, 0.6237, 0.702], ["Sc", 0.8489, 0.9674, 0.6729], ["O", 0.3559, 0.5162, 0.8567], ["O", 0.5045, 0.5542, 0.961], ["O", 0.3066, 0.0636, 0.7985], ["O", 0.3837, 0.0406, 0.7485], ["O", 0.1842, 0.0791, 0.907], ["O", 0.6299, 0.1343, 0.7019], ["O", 0.6434, 0.7223, 0.858], ["Ti", 0.9218, 0.6786, 0.807], ["Ti", 0.3415, 0.515, 0.9351], ["O", 0.8045, 0.1232, 0.6491], ["O", 0.1432, 0.366, 0.6493], ["Ti", 0.0832, 0.4094, 0.8136], ["O", 0.2119, 0.2075, 0.8511], ["O", 0.857, 0.3471, 0.6862], ["O", 0.1585, 0.9285, 0.8555], ["O", 0.6278, 0.3164, 0.751], ["Sc", 0.0161, 0.6078, 0.7423], ["O", 0.6085, 0.1971, 0.7974], ["Ti", 0.0587, 0.7412, 0.8718], ["O", 0.1502, 0.8362, 0.6484], ["Ti", 0.106, 0.0506, 0.8715], ["O", 0.6893, 0.8104, 0.6498], ["O", 0.2341, 0.3804, 0.8043], ["O", 0.4919, 0.6386, 0.7994], ["O", 0.4441, 0.2184, 0.7029], ["O", 0.7981, 0.7443, 0.8076], ["O", 0.6544, 0.0419, 0.9063], ["Ti", 0.1574, 0.9961, 0.6677], ["O", 0.0236, 0.1881, 0.9161], ["O", 0.6606, 0.9362, 0.8149], ["O", 0.8608, 0.3227, 0.9099], ["O", 0.5132, 0.0447, 0.6481], ["O", 0.0433, 0.8144, 0.7481], ["Ti", 0.1447, 0.6406, 0.9414], ["O", 0.6228, 0.3575, 0.9602], ["Ti", 0.7132, 0.962, 0.7446], ["Ti", 0.3448, 0.3652, 0.8341], ["O", 0.6718, 0.6205, 0.9062], ["O", 0.4034, 0.3971, 0.9154], ["O", 0.0008, 0.9855, 0.6464], ["O", 0.4587, 0.3592, 0.8024], ["O", 0.231, 0.7463, 0.8518], ["O", 0.5052, 0.6396, 0.6975], ["Ti", 0.8523, 0.2352, 0.7172], ["O", 0.149, 0.5709, 0.7963], ["O", 0.3796, 0.2948, 0.7516], ["O", 0.9515, 0.7926, 0.8924], ["O", 0.7969, 0.7872, 0.6992], ["O", 0.8145, 0.6377, 0.6493], ["Ti", 0.446, 0.2077, 0.78], ["O", 0.6965, 0.3404, 0.6475], ["O", 0.3034, 0.6423, 0.9602], ["O", 0.1214, 0.6727, 0.9023], ["O", 0.1494, 0.7795, 0.9612], ["O", 0.7887, 0.0328, 0.7091], ["O", 0.4223, 0.6377, 0.9068], ["Sc", 0.2279, 0.5802, 0.8757], ["Ti", 0.0689, 0.4215, 0.6763], ["Ti", 0.6946, 0.2077, 0.8921], ["O", 0.6753, 0.4952, 0.6951], ["Ti", 0.8009, 0.8181, 0.885], ["O", 0.9169, 0.9804, 0.8658], ["Ti", 0.9342, 0.8696, 0.7262], ["Ti", 0.6755, 0.1749, 0.6634], ["O", 0.2029, 0.5909, 0.6961], ["Ti", 0.2497, 0.7644, 0.6751], ["Ti", 0.4246, 0.4663, 0.7697]]}, "structure_after_r2scan": {"lattice_angstrom": [[9.567, 5.524, 0.0], [-9.567, 5.524, 0.0], [0.0, 0.0, 46.088]], "sites_fractional": [["Ga", 0.9962, 0.4998, 0.6082], ["Ga", 0.1647, 0.8291, 0.6073], ["Ga", 0.0019, 0.9992, 0.6067], ["Ga", 0.1639, 0.3377, 0.6094], ["Ga", 0.3342, 0.6689, 0.608], ["Ga", 0.3305, 0.1649, 0.6091], ["Ga", 0.4992, 0.4998, 0.608], ["Ga", 0.667, 0.8288, 0.6101], ["Ga", 0.4996, 0.0005, 0.609], ["Ga", 0.6672, 0.3341, 0.6079], ["Ga", 0.8301, 0.664, 0.6082], ["Ga", 0.8324, 0.1626, 0.6083], ["N", 0.165, 0.6637, 0.5942], ["N", 0.3321, 0.9985, 0.5948], ["N", 0.1667, 0.1717, 0.595], ["N", 0.3323, 0.5011, 0.595], ["N", 0.5041, 0.8355, 0.5954], ["N", 0.4977, 0.3308, 0.5955], ["N", 0.666, 0.6656, 0.594], ["N", 0.8325, 0.9965, 0.595], ["N", 0.6671, 0.1663, 0.5945], ["N", 0.8316, 0.4999, 0.5938], ["N", 0.9983, 0.8296, 0.5942], ["N", 0.9954, 0.332, 0.5947], ["Ga", 0.1663, 0.6661, 0.5522], ["Ga", 0.3337, 0.0001, 0.5526], ["Ga", 0.1671, 0.1682, 0.5526], ["Ga", 0.333, 0.5001, 0.5527], ["Ga", 0.5014, 0.8341, 0.5529], ["Ga", 0.4997, 0.3329, 0.5528], ["Ga", 0.6669, 0.6671, 0.5523], ["Ga", 0.8325, 0.9992, 0.5526], ["Ga", 0.6669, 0.1666, 0.5525], ["Ga", 0.8333, 0.5002, 0.5521], ["Ga", 0.9994, 0.8322, 0.5521], ["Ga", 0.9993, 0.3331, 0.5526], ["N", 0.0, 0.5, 0.5385], ["N", 0.1667, 0.8333, 0.5385], ["N", 0.0, 0.0, 0.5385], ["N", 0.1667, 0.3333, 0.5385], ["N", 0.3333, 0.6667, 0.5385], ["N", 0.3333, 0.1667, 0.5385], ["N", 0.5, 0.5, 0.5385], ["N", 0.6667, 0.8333, 0.5385], ["N", 0.5, 0.0, 0.5385], ["N", 0.6667, 0.3333, 0.5385], ["N", 0.8333, 0.6667, 0.5385], ["N", 0.8333, 0.1667, 0.5385], ["Ga", 0.0, 0.5, 0.4961], ["Ga", 0.1667, 0.8333, 0.4961], ["Ga", 0.0, 0.0, 0.4961], ["Ga", 0.1667, 0.3333, 0.4961], ["Ga", 0.3333, 0.6667, 0.4961], ["Ga", 0.3333, 0.1667, 0.4961], ["Ga", 0.5, 0.5, 0.4961], ["Ga", 0.6667, 0.8333, 0.4961], ["Ga", 0.5, 0.0, 0.4961], ["Ga", 0.6667, 0.3333, 0.4961], ["Ga", 0.8333, 0.6667, 0.4961], ["Ga", 0.8333, 0.1667, 0.4961], ["N", 0.1667, 0.6667, 0.4822], ["N", 0.3333, 1.0, 0.4822], ["N", 0.1667, 0.1667, 0.4822], ["N", 0.3333, 0.5, 0.4822], ["N", 0.5, 0.8333, 0.4822], ["N", 0.5, 0.3333, 0.4822], ["N", 0.6667, 0.6667, 0.4822], ["N", 0.8333, 1.0, 0.4822], ["N", 0.6667, 0.1667, 0.4822], ["N", 0.8333, 0.5, 0.4822], ["N", 0.0, 0.8333, 0.4822], ["N", 1.0, 0.3333, 0.4822], ["Ga", 0.1667, 0.6667, 0.4397], ["Ga", 0.3333, 1.0, 0.4397], ["Ga", 0.1667, 0.1667, 0.4397], ["Ga", 0.3333, 0.5, 0.4397], ["Ga", 0.5, 0.8333, 0.4397], ["Ga", 0.5, 0.3333, 0.4397], ["Ga", 0.6667, 0.6667, 0.4397], ["Ga", 0.8333, 1.0, 0.4397], ["Ga", 0.6667, 0.1667, 0.4397], ["Ga", 0.8333, 0.5, 0.4397], ["Ga", 0.0, 0.8333, 0.4397], ["Ga", 1.0, 0.3333, 0.4397], ["N", 0.0, 0.5, 0.4258], ["N", 0.1667, 0.8333, 0.4258], ["N", 0.0, 0.0, 0.4258], ["N", 0.1667, 0.3333, 0.4258], ["N", 0.3333, 0.6667, 0.4258], ["N", 0.3333, 0.1667, 0.4258], ["N", 0.5, 0.5, 0.4258], ["N", 0.6667, 0.8333, 0.4258], ["N", 0.5, 0.0, 0.4258], ["N", 0.6667, 0.3333, 0.4258], ["N", 0.8333, 0.6667, 0.4258], ["N", 0.8333, 0.1667, 0.4258], ["Ga", 0.0, 0.5, 0.3834], ["Ga", 0.1667, 0.8333, 0.3834], ["Ga", 0.0, 0.0, 0.3834], ["Ga", 0.1667, 0.3333, 0.3834], ["Ga", 0.3333, 0.6667, 0.3834], ["Ga", 0.3333, 0.1667, 0.3834], ["Ga", 0.5, 0.5, 0.3834], ["Ga", 0.6667, 0.8333, 0.3834], ["Ga", 0.5, 0.0, 0.3834], ["Ga", 0.6667, 0.3333, 0.3834], ["Ga", 0.8333, 0.6667, 0.3834], ["Ga", 0.8333, 0.1667, 0.3834], ["N", 0.1667, 0.6667, 0.3695], ["N", 0.3333, 1.0, 0.3695], ["N", 0.1667, 0.1667, 0.3695], ["N", 0.3333, 0.5, 0.3695], ["N", 0.5, 0.8333, 0.3695], ["N", 0.5, 0.3333, 0.3695], ["N", 0.6667, 0.6667, 0.3695], ["N", 0.8333, 1.0, 0.3695], ["N", 0.6667, 0.1667, 0.3695], ["N", 0.8333, 0.5, 0.3695], ["N", 0.0, 0.8333, 0.3695], ["N", 1.0, 0.3333, 0.3695], ["H", 0.3333, 1.0, 0.3473], ["H", 0.1667, 0.1667, 0.3473], ["H", 0.3333, 0.5, 0.3473], ["H", 0.5, 0.8333, 0.3473], ["H", 0.6667, 0.6667, 0.3473], ["H", 0.6667, 0.1667, 0.3473], ["H", 0.8333, 0.5, 0.3473], ["H", 0.0, 0.8333, 0.3473], ["H", 1.0, 0.3333, 0.3473], ["Ga", 0.0009, 0.498, 0.0007], ["Ga", 0.1673, 0.8309, 0.9997], ["Ga", 0.002, 0.0003, 0.0009], ["Ga", 0.1711, 0.3332, 0.0004], ["Ga", 0.3335, 0.6665, 0.001], ["Ga", 0.3348, 0.1693, 0.999], ["Ga", 0.5034, 0.5067, 0.0007], ["Ga", 0.6656, 0.8333, 0.0039], ["Ga", 0.5062, 0.0017, 0.9991], ["Ga", 0.6639, 0.3373, 0.9983], ["Ga", 0.8357, 0.6703, 0.0008], ["Ga", 0.8359, 0.1688, 0.0006], ["N", 0.1664, 0.6647, 0.0148], ["N", 0.3368, 0.0015, 0.0118], ["N", 0.1697, 0.1671, 0.0145], ["N", 0.3346, 0.5009, 0.0144], ["N", 0.4974, 0.8333, 0.0149], ["N", 0.4987, 0.3365, 0.0137], ["N", 0.6693, 0.668, 0.0157], ["N", 0.8357, 0.0021, 0.0146], ["N", 0.6698, 0.1732, 0.0133], ["N", 0.8339, 0.5006, 0.0127], ["N", 0.0036, 0.8345, 0.0141], ["N", 0.0035, 0.3328, 0.014], ["Ga", 0.1667, 0.6664, 0.0566], ["Ga", 0.3339, 0.0004, 0.0553], ["Ga", 0.1676, 0.1671, 0.0564], ["Ga", 0.3335, 0.5, 0.0565], ["Ga", 0.4988, 0.8333, 0.0568], ["Ga", 0.4996, 0.3336, 0.056], ["Ga", 0.6668, 0.6662, 0.0572], ["Ga", 0.8344, 0.0009, 0.0567], ["Ga", 0.667, 0.168, 0.0558], ["Ga", 0.833, 0.4997, 0.0558], ["Ga", 0.0006, 0.8335, 0.0563], ["Ga", 0.0008, 0.3333, 0.0564], ["N", 0.0, 0.5, 0.0702], ["N", 0.1667, 0.8333, 0.0702], ["N", 0.0, 0.0, 0.0702], ["N", 0.1667, 0.3333, 0.0702], ["N", 0.3333, 0.6667, 0.0702], ["N", 0.3333, 0.1667, 0.0702], ["N", 0.5, 0.5, 0.0702], ["N", 0.6667, 0.8333, 0.0702], ["N", 0.5, 0.0, 0.0702], ["N", 0.6667, 0.3333, 0.0702], ["N", 0.8333, 0.6667, 0.0702], ["N", 0.8333, 0.1667, 0.0702], ["Ga", 0.0, 0.5, 0.1127], ["Ga", 0.1667, 0.8333, 0.1127], ["Ga", 0.0, 0.0, 0.1127], ["Ga", 0.1667, 0.3333, 0.1127], ["Ga", 0.3333, 0.6667, 0.1127], ["Ga", 0.3333, 0.1667, 0.1127], ["Ga", 0.5, 0.5, 0.1127], ["Ga", 0.6667, 0.8333, 0.1127], ["Ga", 0.5, 0.0, 0.1127], ["Ga", 0.6667, 0.3333, 0.1127], ["Ga", 0.8333, 0.6667, 0.1127], ["Ga", 0.8333, 0.1667, 0.1127], ["N", 0.1667, 0.6667, 0.1266], ["N", 0.3333, 1.0, 0.1266], ["N", 0.1667, 0.1667, 0.1266], ["N", 0.3333, 0.5, 0.1266], ["N", 0.5, 0.8333, 0.1266], ["N", 0.5, 0.3333, 0.1266], ["N", 0.6667, 0.6667, 0.1266], ["N", 0.8333, 1.0, 0.1266], ["N", 0.6667, 0.1667, 0.1266], ["N", 0.8333, 0.5, 0.1266], ["N", 0.0, 0.8333, 0.1266], ["N", 1.0, 0.3333, 0.1266], ["Ga", 0.1667, 0.6667, 0.1691], ["Ga", 0.3333, 1.0, 0.1691], ["Ga", 0.1667, 0.1667, 0.1691], ["Ga", 0.3333, 0.5, 0.1691], ["Ga", 0.5, 0.8333, 0.1691], ["Ga", 0.5, 0.3333, 0.1691], ["Ga", 0.6667, 0.6667, 0.1691], ["Ga", 0.8333, 1.0, 0.1691], ["Ga", 0.6667, 0.1667, 0.1691], ["Ga", 0.8333, 0.5, 0.1691], ["Ga", 0.0, 0.8333, 0.1691], ["Ga", 1.0, 0.3333, 0.1691], ["N", 0.0, 0.5, 0.1829], ["N", 0.1667, 0.8333, 0.1829], ["N", 0.0, 0.0, 0.1829], ["N", 0.1667, 0.3333, 0.1829], ["N", 0.3333, 0.6667, 0.1829], ["N", 0.3333, 0.1667, 0.1829], ["N", 0.5, 0.5, 0.1829], ["N", 0.6667, 0.8333, 0.1829], ["N", 0.5, 0.0, 0.1829], ["N", 0.6667, 0.3333, 0.1829], ["N", 0.8333, 0.6667, 0.1829], ["N", 0.8333, 0.1667, 0.1829], ["Ga", 0.0, 0.5, 0.2254], ["Ga", 0.1667, 0.8333, 0.2254], ["Ga", 0.0, 0.0, 0.2254], ["Ga", 0.1667, 0.3333, 0.2254], ["Ga", 0.3333, 0.6667, 0.2254], ["Ga", 0.3333, 0.1667, 0.2254], ["Ga", 0.5, 0.5, 0.2254], ["Ga", 0.6667, 0.8333, 0.2254], ["Ga", 0.5, 0.0, 0.2254], ["Ga", 0.6667, 0.3333, 0.2254], ["Ga", 0.8333, 0.6667, 0.2254], ["Ga", 0.8333, 0.1667, 0.2254], ["N", 0.1667, 0.6667, 0.2393], ["N", 0.3333, 1.0, 0.2393], ["N", 0.1667, 0.1667, 0.2393], ["N", 0.3333, 0.5, 0.2393], ["N", 0.5, 0.8333, 0.2393], ["N", 0.5, 0.3333, 0.2393], ["N", 0.6667, 0.6667, 0.2393], ["N", 0.8333, 1.0, 0.2393], ["N", 0.6667, 0.1667, 0.2393], ["N", 0.8333, 0.5, 0.2393], ["N", 0.0, 0.8333, 0.2393], ["N", 1.0, 0.3333, 0.2393], ["H", 0.3333, 1.0, 0.2614], ["H", 0.1667, 0.1667, 0.2614], ["H", 0.3333, 0.5, 0.2614], ["H", 0.5, 0.8333, 0.2614], ["H", 0.6667, 0.6667, 0.2614], ["H", 0.6667, 0.1667, 0.2614], ["H", 0.8333, 0.5, 0.2614], ["H", 0.0, 0.8333, 0.2614], ["H", 1.0, 0.3333, 0.2614], ["O", 0.7969, 0.1383, 0.7557], ["O", 0.4206, 0.8379, 0.702], ["O", 0.9269, 0.4, 0.7453], ["Ti", 0.4366, 0.7059, 0.7259], ["O", 0.7756, 0.88, 0.9186], ["O", 0.3546, 0.8175, 0.798], ["Ti", 0.5652, 0.365, 0.7257], ["Ti", 0.4898, 0.2909, 0.9335], ["O", 0.0504, 0.9687, 0.6996], ["Ti", 0.6266, 0.6352, 0.6733], ["O", 0.3345, 0.7108, 0.6465], ["O", 0.8177, 0.688, 0.9617], ["Ti", 0.9959, 0.3174, 0.9327], ["Ti", 0.8243, 0.5139, 0.673], ["O", 0.6628, 0.8373, 0.9642], ["O", 0.519, 0.4148, 0.8584], ["O", 0.0825, 0.4258, 0.8563], ["Ti", 0.6909, 0.7025, 0.9423], ["Ti", 0.6766, 0.0954, 0.824], ["Ti", 0.3217, 0.8993, 0.8303], ["O", 0.5103, 0.52, 0.647], ["O", 0.8762, 0.2614, 0.8062], ["O", 0.9818, 0.5095, 0.6482], ["Sc", 0.3075, 0.6173, 0.7889], ["O", 0.6149, 0.5352, 0.7496], ["Ti", 0.244, 0.8569, 0.7694], ["O", 0.558, 0.0074, 0.9611], ["O", 0.8485, 0.1633, 0.9601], ["O", 0.5866, 0.8293, 0.746], ["O", 0.5509, 0.2254, 0.9048], ["O", 0.1101, 0.7945, 0.8006], ["Ti", 0.5226, 0.5425, 0.8816], ["O", 0.2762, 0.9402, 0.6927], ["Ti", 0.4493, 0.0408, 0.7112], ["O", 0.0345, 0.3018, 0.7043], ["O", 0.8402, 0.4971, 0.7902], ["O", 0.1872, 0.3289, 0.9599], ["O", 0.2965, 0.1373, 0.6484], ["O", 0.2573, 0.706, 0.7508], ["O", 0.886, 0.8934, 0.7511], ["O", 0.9512, 0.6311, 0.8482], ["O", 0.0314, 0.0147, 0.9616], ["O", 0.3339, 0.1832, 0.9581], ["O", 0.0138, 0.4829, 0.9605], ["O", 0.3644, 0.5459, 0.7529], ["Ti", 0.6967, 0.0006, 0.9428], ["Ti", 0.8017, 0.3264, 0.777], ["Ti", 0.147, 0.1503, 0.939], ["O", 0.7461, 0.2013, 0.856], ["O", 0.4994, 0.0005, 0.841], ["O", 0.1719, 0.4738, 0.9184], ["Ti", 0.6717, 0.7636, 0.8193], ["O", 0.935, 0.6385, 0.7033], ["Sc", 0.8575, 0.9533, 0.6735], ["O", 0.3674, 0.5167, 0.8583], ["O", 0.5135, 0.5564, 0.9614], ["O", 0.3274, 0.0391, 0.7994], ["O", 0.3935, 0.0219, 0.7495], ["O", 0.1966, 0.0908, 0.9061], ["O", 0.6474, 0.1163, 0.7025], ["O", 0.6584, 0.7271, 0.8591], ["Ti", 0.9328, 0.6634, 0.8102], ["Ti", 0.3514, 0.5149, 0.936], ["O", 0.8165, 0.138, 0.649], ["O", 0.1439, 0.3753, 0.6477], ["Ti", 0.0649, 0.383, 0.8193], ["O", 0.2226, 0.204, 0.8493], ["O", 0.852, 0.3554, 0.6891], ["O", 0.1878, 0.9318, 0.855], ["O", 0.6447, 0.2971, 0.7498], ["Sc", 0.0568, 0.6021, 0.7314], ["O", 0.6181, 0.1862, 0.797], ["Ti", 0.0847, 0.7499, 0.8729], ["O", 0.1628, 0.8308, 0.6478], ["Ti", 0.1195, 0.043, 0.8707], ["O", 0.6885, 0.8114, 0.6499], ["O", 0.2418, 0.404, 0.8078], ["O", 0.5128, 0.6258, 0.8018], ["O", 0.4688, 0.207, 0.7022], ["O", 0.8181, 0.7402, 0.8102], ["O", 0.6603, 0.0365, 0.9064], ["Ti", 0.1702, 0.9886, 0.6666], ["O", 0.0252, 0.188, 0.9171], ["O", 0.6976, 0.9406, 0.8142], ["O", 0.8648, 0.3251, 0.9111], ["O", 0.5198, 0.0341, 0.6486], ["O", 0.0824, 0.7921, 0.7451], ["Ti", 0.155, 0.6433, 0.9427], ["O", 0.6256, 0.3508, 0.9597], ["Ti", 0.7723, 0.966, 0.7446], ["Ti", 0.3565, 0.3657, 0.8348], ["O", 0.6878, 0.6252, 0.9062], ["O", 0.4175, 0.3999, 0.9156], ["O", 0.0109, 0.9833, 0.6461], ["O", 0.4552, 0.3382, 0.8025], ["O", 0.2481, 0.7402, 0.8537], ["O", 0.498, 0.6341, 0.699], ["Ti", 0.8609, 0.2369, 0.7186], ["O", 0.1076, 0.5374, 0.8004], ["O", 0.4056, 0.2932, 0.7509], ["O", 0.9802, 0.8145, 0.8916], ["O", 0.7901, 0.7767, 0.6978], ["O", 0.8075, 0.6327, 0.6481], ["Ti", 0.4589, 0.1891, 0.7805], ["O", 0.6912, 0.3337, 0.6477], ["O", 0.3128, 0.6439, 0.9607], ["O", 0.1381, 0.6762, 0.9038], ["O", 0.1586, 0.7842, 0.9612], ["O", 0.8304, 0.0441, 0.7093], ["O", 0.4341, 0.6383, 0.9079], ["Sc", 0.2375, 0.5764, 0.8779], ["Ti", 0.0563, 0.421, 0.6736], ["Ti", 0.7004, 0.2042, 0.8933], ["O", 0.6603, 0.4861, 0.693], ["Ti", 0.8195, 0.8264, 0.8854], ["O", 0.9327, 0.9869, 0.8651], ["Ti", 0.9443, 0.8186, 0.7215], ["Ti", 0.6795, 0.1718, 0.664], ["O", 0.1643, 0.598, 0.6943], ["Ti", 0.274, 0.7717, 0.6745], ["Ti", 0.4666, 0.4714, 0.7707]]}, "definitions": "The barrier for holes is the channel's valence edge less the insulator's, and that for electrons is the insulator's conduction edge less the channel's. By our own rule, the glass's valence edge passes over one filled level for every 20 anions, which in oxides usually puts it 0.2 to 0.7 eV under the highest, and with nitrogen can put it further. Its conduction edge passes over up to as many empty levels that are spread over fewer than ten atoms.", "run_times": ["r²SCAN and HSE06 on the channel's crystal (4 atoms): 11 s on 16 vCPUs (Intel Xeon).", "melt, quench and vibrations of the glass with PET-MAD, 6 runs (106 atoms): 1,578 to 1,669 s each on 4 vCPUs (AMD EPYC).", "r²SCAN relaxation of the glass in the DFT code, 6 runs (106 atoms): 140 to 824 s each on 16 vCPUs (AMD EPYC, Intel Xeon).", "levels of the glass in the DFT code, once with HSE06 and twice with dielectric-dependent PBE0, 6 runs (106 atoms): 296 to 1,146 s each on 16 vCPUs (AMD EPYC, Intel Xeon).", "melt and quench of the insulator on the channel with PET-MAD, 10 runs (289 atoms): 731 to 1,846 s each on 16 vCPUs (AMD EPYC, Intel Xeon).", "r²SCAN relaxation of the stack in the DFT code, 10 runs (379 atoms): 341 to 1,014 s each on 16 vCPUs (AMD EPYC, Intel Xeon)."]}